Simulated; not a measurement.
{"formula": "Mg4AuIn", "space_group": "Pmmm", "property": "orbital make-up of the electronic states", "method": {"name": "r²SCAN, with Löwdin's projections of the states", "program": "our DFT code", "known_error": "In our tests on 61 crystals, our DFT code and VASP agreed within 0.05 eV on a centre and 1 point on a share nine times in ten, but another choice of orbitals often changes a share by 10 to 60% of itself, and typically moves a centre by 0.1 eV, or by 0.3 for an early metal's d and 0.7 for a metal's p."}, "notes": ["Our DFT code projects the states on free atoms' orbitals, made orthogonal by Löwdin's method, and our own script averages over energy, so counts and shares are approximate.", "A shell's centre is the mean energy of the middle 80% of its filled states, over all its element's atoms, and its marks are the means around their 10% and 90% points. Its count includes its share of the bonds, so a formally empty shell has one too.", "Energies are from the Fermi level, and states are counted down to −12 eV, or −17 for In 5s and In 5p. A shell may have gaps between its marks, so its centre is a mean and needn't be a level. Weight in a distant band can pull a mark far out, and the centre too.", "Densities of states are of both spins, and are converged to about 5%, except beside narrow peaks and in dips. Those at the Fermi level are averaged over about 0.1 eV, so beside a steep edge they take in its tail.", "These states are calculated without spin–orbit coupling, which would split Au 5d and In 5p."], "caution": "Some of these results are doubtful; see the notes after them.", "values": {"filled_shells": {"Au 5d": {"electrons_per_atom": 9.8, "centre_eV": -4.94, "lower_mark_eV": -5.4, "upper_mark_eV": -4.1}, "In 5s": {"electrons_per_atom": 1.6, "centre_eV": -5.49, "lower_mark_eV": -7.6, "upper_mark_eV": -1.8}, "In 5p": {"electrons_per_atom": 3.4, "centre_eV": -2.16, "lower_mark_eV": -5.1, "upper_mark_eV": -0.4}}, "states_at_the_fermi_level_per_eV_per_atom": 0.35, "mean_states_per_eV_per_atom_in_ranges_from_the_fermi_level": {"−1.5 to 0 eV": 0.38, "−0.3 to 0 eV": 0.39, "0 to 0.3 eV": 0.32, "0 to 1.5 eV": 0.26}, "shares_at_the_fermi_level_percent": {"In 5p": 35, "In 5s": 2, "Au 5d": 1, "the rest": 61}, "states_at_the_fermi_level_per_eV_per_atom_of_its_element": {"Au 5d": 0.026, "In 5s": 0.051, "In 5p": 0.74}}, "structure": {"cell": {"a": 3.494, "b": 4.875, "c": 7.82}, "sites": [["Mg", "2q", 0, 0, 0.2772], ["Mg", "2t", 0.5, 0.5, 0.1843], ["Au", "1b", 0.5, 0, 0], ["In", "1g", 0, 0.5, 0.5]], "relaxed_in": "r²SCAN", "starting_structure": "a calculated one from the Alexandria database"}, "ground_state": {"method": "r²SCAN", "program": "our DFT code", "energy_above_hull_meV_per_atom": 89, "magnetic_order": "none"}, "notes_on_the_results": {"notes": ["Within 1.5 eV of the Fermi level the density of states, per eV and atom and averaged over about 0.1 eV, is highest (0.42) at −0.35 eV. Within 1.5 eV of the Fermi level it is lowest (0.22) at +1.10 eV.", "The rest of the states lies in shells that aren't named, such as most elements' outer s, or in no orbital, as between the atoms. At the Fermi level it is so large that the named shells are a poor description. Most metals' empty p shells aren't projected on, so their neighbours' counts and shares take in part of that weight."]}, "run_times": {"this_property": ["Our DFT code, r²SCAN single point with density of states (6 atoms, 350 k-points, 2,394-point k-mesh for the density of states): 7 s on 16 vCPUs (AMD EPYC)."]}}